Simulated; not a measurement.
{"formula": "NiAu2AlO6", "space_group": "C2/c", "property": "relaxed structure and formation energy", "method": {"name": "r²SCAN+U (U = 2.4 eV on Ni)", "program": "our DFT code", "known_error": "On oxides and halides with a U in our tests, it missed measured formation enthalpies by 0.03 eV per atom and volumes by 1% on average. Its competing phases and elements may have used any of our builds. Put on one zero, their energies agreed within 0.13 meV per atom in nine of ten, but about one magnetic run in fifty ended in another state."}, "notes": ["A learned potential took the relaxation's first steps, and DFT finished it. No distortion of lower symmetry was looked for, except any that an order of spins or orbitals brings, so the crystal may be unstable against one.", "The values with spin–orbit coupling rest on a further run, with no atom moved and the spins started along c. All the others leave it out. In our tests on six compounds, our DFT code and VASP differed by 0.01 eV per atom on average in the coupling's effect on the formation energy.", "The hull is built from a list of measured and predicted phases of these elements, in the same method. Most of those were relaxed by a learned potential and then loosely by DFT, which in a few left the potential's cell as it was.", "The energies of the metals with a U, and of O₂, F₂ and Cl₂, each have a shift that is fitted to measured formation enthalpies.", "A label such as O1 counts that element's sites, in the structure's order.", "The formation energy is relative to Ni's fitted energy, fcc Au, fcc Al and O₂'s fitted energy.", "Our list of phases has no other structure of this formula, so none was compared.", "Its gap is called direct or indirect in the zone of the magnetic cell, which is twice as large as the crystal's primitive cell and folds its bands.", "In our tests on oxides, the gap in r²SCAN with a U missed measured ones by 0.5 eV on average, and was about as often too wide as too narrow.", "r²SCAN+U can choose the wrong magnetic order, or give one to a crystal that really has none."], "caution": "Some of these results are doubtful; see the notes after them.", "values": {"formation_energy_eV_per_atom": -1.085, "energy_above_hull_meV_per_atom": 133, "band_gap_eV": 1.01, "gap_is_direct": true, "least_direct_gap_eV": 1.01, "density_g_per_cm3": 8.68, "volume_Å3_per_atom": 11.01, "magnetic_order": "antiferromagnetic", "kind_of_order_is_decided_in_this_method": true, "net_moment_μB_per_formula_unit": 0.0, "formation_energy_with_spin_orbit_eV_per_atom": -1.103, "band_gap_with_spin_orbit_eV": 0.96, "dimensions_of_bonding": 3, "is_polar": false, "nearest_neighbours_Å": {"Ni–O": 1.85, "Al–O": 1.9, "Au–O": 1.97}, "neighbours": {"Ni": "6 O (2 at 1.85, 2 at 1.88 and 2 at 2.16 Å)", "Au": "6 O (4 at 1.97 to 2.06 and 2 at 2.90 to 2.95 Å) [AuO₄ square, angles 73 to 105°; 1 more O at 3.24 Å]", "Al": "6 O (2 at 1.90, 2 at 1.96 and 2 at 2.00 Å)", "O1": "1 Ni at 1.85 Å, 1 Al at 1.90 Å and 1 Au at 1.97 Å", "O2": "2 Ni at 1.88 and 2.16 Å, 1 Al at 1.96 Å and 1 Au at 1.97 Å", "O3": "1 Al at 2.00 Å and 4 Au (2 at 2.01 to 2.06 and 2 at 2.90 to 2.95 Å)"}, "shortest_distances_of_other_pairs_Å": {"Ni–Al": 2.89, "Au–Al": 3.05, "Au–Au": 3.18, "Ni–Au": 3.22, "Ni–Ni": 3.24}, "lowest_mixture_of_other_formulas": [{"formula": "Au2O3", "space_group": "Fdd2", "share_of_atoms": 0.5, "formation_energy_eV_per_atom": -0.233, "structure_is_from": "the Materials Project"}, {"formula": "NiAl2O4", "space_group": "P4_122", "share_of_atoms": 0.35, "formation_energy_eV_per_atom": -2.794, "structure_is_from": "OQMD"}, {"formula": "Ni7O8", "space_group": "Fm-3m", "share_of_atoms": 0.107, "formation_energy_eV_per_atom": -1.166, "structure_is_from": "our own calculations"}, {"formula": "O2", "share_of_atoms": 0.043}], "energy_above_that_mixture_meV_per_atom": 133}, "structure": {"cell": {"a": 11.033, "b": 7.259, "c": 5.607, "beta": 101.28}, "sites": [["Ni", "4e", 0, 0.1122, 0.25], ["Au", "8f", 0.24, 0.362, 0.2387], ["Al", "4e", 0, 0.714, 0.25], ["O", "8f", 0.0697, 0.2929, 0.087], ["O", "8f", 0.0854, 0.0803, 0.6295], ["O", "8f", 0.1649, 0.3844, 0.7149]], "relaxed_in": "r²SCAN+U (U = 2.4 eV on Ni)", "before_relaxation": {"source": "a calculated one from the Alexandria database", "space_group": "C2/c", "cell": {"a": 11.188, "b": 7.374, "c": 5.697, "beta": 101.63}, "sites": [["Ni", "4e", 0, 0.1132, 0.25], ["Au", "8f", 0.2395, 0.3631, 0.2372], ["Al", "4e", 0, 0.7173, 0.25], ["O", "8f", 0.0684, 0.2942, 0.0847], ["O", "8f", 0.0851, 0.0804, 0.6303], ["O", "8f", 0.1643, 0.3826, 0.7139]]}}, "notes_on_the_results": {"notes": ["Through its 6 O, Ni shares edges with 2 Ni and 3 Al, and corners with 6 Au. Through its 6 O, Au shares edges with 4 Au and 2 Al, and corners with 3 Ni, 4 Au (Au–O–Au 126 to 147°) and 2 Al. Through its 6 O, Al shares edges with 3 Ni and 4 Au, and corners with 4 Au.", "Occupations of the d shells' natural orbitals, out of 1 for each spin, with U = 2.4 eV on Ni: Ni, majority 1.00, 0.99 × 3, 0.62 and minority 1.00, 0.99 × 2, 0.38, 0.21.", "The electrons with a U may settle in several states, and this is the lowest that a search found in this cell."]}, "run_times": {"relaxation_and_ground_state": ["The learned potential PET-OMat, first guess at the structure, which DFT may not use (20 atoms): 11 s on 4 vCPUs (Intel Xeon).", "Our DFT code, r²SCAN+U single point, 7 runs: from 17 s (20 atoms, 80 k-points, light settings) to 34 s (20 atoms, 48 k-points, spin-polarised) on 4 vCPUs (AMD EPYC), summing to 3.1 min.", "Our DFT code, r²SCAN+U single point, 15 runs (spin-polarised): from 11 s (20 atoms, 96 k-points, light settings) to 40 s (40 atoms, 96 k-points) on 16 vCPUs (AMD EPYC), summing to 6.0 min.", "Our DFT code, r²SCAN+U search for the lowest filling of the orbitals, 3 runs (spin-polarised, light settings): from 25 s (20 atoms, 12 k-points) to 50 s (40 atoms, 6 k-points) on 4 vCPUs (AMD EPYC), summing to 1.7 min.", "Our DFT code, r²SCAN+U relaxation (20 atoms, 80 k-points, spin-polarised, 6 steps): 21 s on 16 vCPUs (AMD EPYC).", "Our DFT code, r²SCAN+U single point with band energies, 4 runs (40 atoms, spin-polarised): from 22 s (16 k-points, bands at 13 k-points) to 85 s (96 k-points, bands at 81 k-points) on 16 vCPUs (AMD EPYC), summing to 3.4 min.", "Our DFT code, r²SCAN+U+SOC single point with band energies (40 atoms, 16 k-points, bands at 13 k-points): 60 s on 16 vCPUs (AMD EPYC).", "Together these used 3.2 vCPU-hours."]}}